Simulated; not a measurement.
{"formula": "Ag3AuF8", "space_group": "C222", "property": "relaxed structure and formation energy", "method": {"name": "r²SCAN", "program": "our DFT code", "known_error": "On oxides and halides in our tests, it missed measured formation enthalpies by 0.07 eV per atom and volumes by 1% on average. Its competing phases and elements may have used any of our builds. Put on one zero, their energies agreed within 0.13 meV per atom in nine of ten, but about one magnetic run in fifty ended in another state."}, "notes": ["The values with spin–orbit coupling rest on a further run, with no atom moved and the spins started along c. All the others leave it out. In our tests on six compounds, our DFT code and VASP differed by 0.01 eV per atom on average in the coupling's effect on the formation energy.", "The hull is built from a list of measured and predicted phases of these elements, in the same method. Most of those were relaxed by a learned potential and then loosely by DFT, which in a few left the potential's cell as it was.", "In our tests the cohesive energies of 22 transition metals missed by 0.4 eV per atom on average, and a compound carries its elements' errors in proportion.", "The states at the Fermi level are averaged over about 0.1 eV.", "A label such as Ag1 counts that element's sites, in the structure's order.", "The formation energy is relative to fcc Ag, fcc Au and F₂ molecules.", "Our list of phases has no other structure of this formula, so none was compared.", "Without a U, r²SCAN can turn an insulating oxide or halide with moments into a metal.", "r²SCAN can give a metal moments that are too large, or that the real one lacks, and can choose the wrong order."], "values": {"formation_energy_eV_per_atom": -1.194, "energy_above_hull_meV_per_atom": 116, "cohesive_energy_eV_per_atom": 2.78, "band_gap_eV": 0.0, "states_at_fermi_level_per_eV_per_atom": 0.33, "unenhanced_sommerfeld_coefficient_mJ_per_K2_per_mol_of_atoms": 0.78, "density_g_per_cm3": 5.55, "volume_Å3_per_atom": 16.76, "magnetic_order": "antiferromagnetic", "kind_of_order_is_decided_in_this_method": true, "net_moment_μB_per_formula_unit": 0.0, "formation_energy_with_spin_orbit_eV_per_atom": -1.204, "band_gap_with_spin_orbit_eV": 0.0, "states_at_fermi_level_with_spin_orbit_per_eV_per_atom": 0.33, "dimensions_of_bonding": 3, "is_polar": false, "nearest_neighbours_Å": {"Au–F": 1.93, "Ag–F": 2.11}, "neighbours": {"Ag1": "6 F (2 at 2.21 and 4 at 2.33 Å) [AgF₆ octahedron, angles 71 to 109°]", "Ag2": "6 F (2 at 2.11, 2 at 2.23 and 2 at 2.79 Å)", "Au": "6 F (4 at 1.93 and 2 at 2.71 Å) [AuF₄ square]", "F1": "3 Ag (1 at 2.21 and 2 at 2.23 Å)", "F2": "2 Ag at 2.11 Å (174° apart) and 1 Au at 2.71 Å", "F3": "1 Au at 1.93 Å and 2 Ag at 2.33 and 2.79 Å"}, "shortest_distances_of_other_pairs_Å": {"Ag–Au": 3.28, "Ag–Ag": 3.55}, "lowest_mixture_of_other_formulas": [{"formula": "AgF2", "space_group": "Pbca", "share_of_atoms": 0.5, "formation_energy_eV_per_atom": -1.328, "structure_is_from": "the Materials Project"}, {"formula": "AgAuF4", "space_group": "I4/mcm", "share_of_atoms": 0.5, "formation_energy_eV_per_atom": -1.29, "structure_is_from": "the Materials Project"}], "energy_above_that_mixture_meV_per_atom": 116}, "structure": {"cell": {"a": 5.413, "b": 11.318, "c": 6.567}, "sites": [["Ag", "2a", 0, 0, 0], ["Ag", "4k", 0.25, 0.25, 0.7465], ["Au", "2d", 0, 0, 0.5], ["F", "4g", 0, 0.195, 0], ["F", "4h", 0, 0.2399, 0.5], ["F", "8l", 0.2511, 0.4958, 0.7112]], "relaxed_in": "r²SCAN", "before_relaxation": {"source": "a calculated one from the Alexandria database", "space_group": "C222", "cell": {"a": 5.458, "b": 11.894, "c": 6.651}, "sites": [["Ag", "2a", 0, 0, 0], ["Ag", "4k", 0.25, 0.25, 0.748], ["Au", "2d", 0, 0, 0.5], ["F", "4g", 0, 0.1909, 0], ["F", "4h", 0, 0.2324, 0.5], ["F", "8l", 0.2495, 0.4948, 0.713]]}}, "notes_on_the_results": {"notes": ["DFT reaches this structure both by itself and after a learned potential has taken the relaxation's first steps. No distortion of lower symmetry was looked for, except any that an order of spins or orbitals brings, so the crystal may be unstable against one.", "Through its 6 F, Ag1 shares edges with 4 Ag and 2 Au. Through its 6 F, Ag2 shares edges with 2 Ag and 2 Au, and corners with 4 Ag (Ag–F–Ag 148 to 174°). Through its 6 F, Au shares edges with 6 Ag."]}, "run_times": {"relaxation_and_ground_state": ["The learned potential PET-MAD, first guess at the structure, which DFT may not use (12 atoms): 12 s on 4 vCPUs (AMD EPYC).", "Our DFT code, r²SCAN single point, 9 runs (12 atoms): from 13 s (144 k-points, light settings) to 37 s (144 k-points, spin-polarised, light settings) on 4 vCPUs (AMD EPYC), summing to 4.0 min.", "Our DFT code, r²SCAN single point, 7 runs (spin-polarised): from 15 s (12 atoms, 144 k-points, light settings) to 71 s (24 atoms, 240 k-points) on 16 vCPUs (AMD EPYC), summing to 3.7 min.", "Our DFT code, r²SCAN relaxation, 2 runs (12 atoms, spin-polarised): 20 s (60 k-points, 5 steps) and 46 s (240 k-points, 9 steps) on 16 vCPUs (AMD EPYC).", "Our DFT code, r²SCAN single point with band energies (24 atoms, 240 k-points, bands at 134 k-points, spin-polarised): 2.3 min on 16 vCPUs (AMD EPYC).", "Our DFT code, r²SCAN single point with density of states (24 atoms, 81 k-points, 648-point k-mesh for the density of states, spin-polarised): 67 s on 16 vCPUs (AMD EPYC).", "Our DFT code, r²SCAN+SOC single point with density of states (24 atoms, 81 k-points, 648-point k-mesh for the density of states): 2.6 min on 16 vCPUs (AMD EPYC).", "Together these used 3.2 vCPU-hours."]}}